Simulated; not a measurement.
{"formula": "DyIrSi", "space_group": "Pnma", "property": "Raman spectrum", "method": {"name": "harmonic modes at Γ, from force constants by perturbation theory in r²SCAN", "program": "Our DFT code, with our own scripts for the modes and their symmetries", "known_error": "In our tests on 8 metals, half of 23 measured Raman lines were met within 2.1%, but three were 13 to 15% off."}, "notes": ["Only a few kinds of bond are examined in naming a mode's motion, so it may also stretch others.", "The lines' areas aren't calculated.", "The k-points can move a metal's low modes far: in our tests a denser mesh raised one by half in one metal, and made a large imaginary one real in another.", "Our tests of these vibrations against measurement had no crystal with a partly filled 4f shell in the core.", "The values leave out spin–orbit coupling.", "The remaining notes are on the crystal's structure and ground state.", "Dy is calculated as trivalent, with its 4f electrons held in the core, so their moment and levels are left out. Its PAW file is pslibrary's, regenerated with an added f projector that was set by agreement with VASP.", "The ground state's values with spin–orbit coupling are our DFT code's without it, plus the changes that VASP finds in r²SCAN, since our DFT code can't add it with our PAW files that hold 4f electrons in the core."], "caution": "Some of these results are doubtful; see the notes after them.", "structure": {"cell": {"a": 6.856, "b": 4.228, "c": 7.361}, "sites": [["Dy", "4c", -0.0013, 0.25, 0.1869], ["Ir", "4c", 0.1553, 0.25, 0.5675], ["Si", "4c", 0.2999, 0.25, 0.8907]], "relaxed_in": "r²SCAN", "starting_structure": "a measured one from the Crystallography Open Database"}, "values": {"lines_allowed_by_symmetry": 18, "strongest_line_cm-1": null, "strongest_line_percent_of_area": null, "strongest_line_efficiency_1e-9_per_cm_per_sr": null, "total_efficiency_1e-9_per_cm_per_sr": null, "lines": [{"frequency_cm-1": 85, "symmetry": "B3g", "kinetic_energy_and_motion": "Ir 86%"}, {"frequency_cm-1": 91, "symmetry": "Ag", "kinetic_energy_and_motion": "Ir 89%"}, {"frequency_cm-1": 95, "symmetry": "Ag", "kinetic_energy_and_motion": "Dy 97%"}, {"frequency_cm-1": 99, "symmetry": "B1g", "kinetic_energy_and_motion": "Ir 84%, Dy 16%"}, {"frequency_cm-1": 102, "symmetry": "B2g", "kinetic_energy_and_motion": "Ir 89%"}, {"frequency_cm-1": 110, "symmetry": "Ag", "kinetic_energy_and_motion": "Ir 81%, Dy 19%"}, {"frequency_cm-1": 110, "symmetry": "B1g", "kinetic_energy_and_motion": "Dy 79%"}, {"frequency_cm-1": 111, "symmetry": "B2g", "kinetic_energy_and_motion": "Dy 71%, Ir 25%"}, {"frequency_cm-1": 128, "symmetry": "Ag", "kinetic_energy_and_motion": "Dy 72%, Ir 23%"}, {"frequency_cm-1": 136, "symmetry": "B2g", "kinetic_energy_and_motion": "Ir 83%, Dy 17%"}, {"frequency_cm-1": 136, "symmetry": "B3g", "kinetic_energy_and_motion": "Dy 88%"}, {"frequency_cm-1": 147, "symmetry": "B2g", "kinetic_energy_and_motion": "Dy 97%"}, {"frequency_cm-1": 259, "symmetry": "Ag", "kinetic_energy_and_motion": "Si 94%; stretches Ir–Si"}, {"frequency_cm-1": 310, "symmetry": "B2g", "kinetic_energy_and_motion": "Si 95%; stretches Ir–Si"}, {"frequency_cm-1": 333, "symmetry": "B3g", "kinetic_energy_and_motion": "Si 97%; stretches Ir–Si"}, {"frequency_cm-1": 342, "symmetry": "Ag", "kinetic_energy_and_motion": "Si 96%; stretches Ir–Si"}, {"frequency_cm-1": 344, "symmetry": "B1g", "kinetic_energy_and_motion": "Si 94%; stretches Ir–Si"}, {"frequency_cm-1": 363, "symmetry": "B2g", "kinetic_energy_and_motion": "Si 99%; stretches Ir–Si"}], "optical_modes_by_where_symmetry_allows_them": {"Raman": "6Ag + 3B1g + 6B2g + 3B3g", "infrared": "5B1u + 2B2u + 5B3u", "neither Raman nor infrared": "3Au"}}, "ground_state": {"method": "r²SCAN", "program": "our DFT code", "energy_above_hull_meV_per_atom": 0, "magnetic_order_without_4f_moments": "none"}, "notes_on_the_results": {"notes": ["In r²SCAN the crystal has no gap, so any laser would be in resonance.", "A separate calculation of its harmonic spectrum, by frozen waves, found no imaginary mode at its own wavevectors."]}, "run_times": {"this_property": ["Our DFT code, r²SCAN DFPT Γ-point phonons with their ground state (12 atoms, 400 k-points): 14 min on 16 vCPUs (Intel Xeon)."]}}